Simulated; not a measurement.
{"formula": "MoO3", "space_group": "Pnma", "property": "relaxed structure and ground state", "method": {"name": "PBE+D3", "program": "dft", "in_general": "The crystal is relaxed with density functional theory in a plane-wave PAW code, using PBE+D3, with spin. That is PBE, a GGA functional, with the D3(BJ) correction for dispersion forces. DFT starts from a learned potential's guess (PET-MAD or PET-OMat) where that lies near the starting structure, and from the starting structure too where the guess goes far. A few collinear magnetic orders are tried wherever a moment survives, and the relaxation keeps the starting symmetry unless such an order lowers it. All this is at 0 K, for perfectly ordered crystals, without zero-point energy, spin–orbit coupling or a Hubbard U."}, "caution": "Some of these results are doubtful; see the notes after them.", "values": {"volume_Å3_per_atom": 13.05, "density_g_per_cm3": 4.58, "formation_energy_eV_per_atom": -1.924, "band_gap_eV": 1.89, "least_direct_gap_eV": 2.74, "magnetic_order": "none"}, "structure": {"cell": {"a": 14.503, "b": 3.674, "c": 3.919}, "sites": [["Mo", "4c", 0.1043, 0.25, 0.0759], ["O", "4c", 0.0881, 0.25, 0.5197], ["O", "4c", 0.2195, 0.25, 0.0376], ["O", "4c", 0.4335, 0.25, 0.4994]], "relaxed_in": "PBE+D3", "starting_structure": "a measured one from the Crystallography Open Database", "before_relaxation": {"space_group": "Pnma", "cell": {"a": 13.86, "b": 3.697, "c": 3.962}, "sites": [["Mo", "4c", 0.1013, 0.25, 0.085], ["O", "4c", 0.0881, 0.25, 0.5211], ["O", "4c", 0.2212, 0.25, 0.0348], ["O", "4c", 0.4361, 0.25, 0.5019]]}}, "measured": ["Measured at an unlisted temperature: a = 13.860 Å, b = 3.697 Å and c = 3.962 Å (Sitepu, Powder Diffraction, 2009; COD 9014987). The relaxed volume is 2.9% larger. In the measured cell, the relaxed fractional coordinates put every atom within 0.06 Å of its measured place."], "notes_on_the_results": {"notes": ["Relaxed MoO₃: space group Pnma, 16 atoms in the primitive cell, 13.05 Å³ per atom, 4.58 g/cm³", "Neighbours: Mo has 6 O (4 at 1.68 to 1.94, 1 at 2.19 and 1 at 2.50 Å) [MoO₆ octahedron, uneven bonds, angles 73 to 106°]. O1 has 2 Mo at 1.76 and 2.19 Å (166° apart). O2 has 1 Mo at 1.68 Å. O3 has 3 Mo (2 at 1.94 and 1 at 2.50 Å, the nearest two 142° apart). The shortest Mo–Mo distance is 3.59 Å.", "The strongest bonds, judged by their lengths, form layers, and the shortest contact between those is O–O at 2.83 Å.", "Formation energy: −1.924 eV per atom, from bcc Mo (space group Im-3m) and O₂ molecules.", "D3's coefficients for Mo aren't steady in this crystal. As its lengths go from 85% to 102%, their change moves D3's energy by 72 meV per atom, by the program s-dftd3. In our tests of HSE06+D3, crystals in which it moved by over 8 meV per atom typically came out 2% larger in volume than in r²SCAN+rVV10, and others 3% smaller. So this cell and its energy may be false.", "Magnetism: no moments survive from a start with parallel spins.", "Band gap (PBE+D3): 1.89 eV, indirect, from the zone-boundary point k = (0, 0.5, 0.5) to Γ. The least direct gap is 2.74 eV, at Γ. Here k is in the reciprocal axes of the conventional cell."], "on_the_method": {"caveats": ["D3's coefficients for Mo aren't steady in this crystal. As its lengths go from 85% to 102%, their change moves D3's energy by 72 meV per atom, by the program s-dftd3. In our tests of HSE06+D3, crystals in which it moved by over 8 meV per atom typically came out 2% larger in volume than in r²SCAN+rVV10, and others 3% smaller. So this cell and its energy may be false.", "D3's coefficients change steeply with this crystal's size, which may have given it a false cell, energy, modulus or magnetic order."]}}, "run_times": {"this_calculation": ["PBE+D3 single point (16 atoms, 50 k-points, spin-polarised): 8 s on 4 vCPUs (AMD EPYC).", "PBE+D3 relaxation, unconverged (16 atoms, 50 k-points, 30 steps): 74 s on 4 vCPUs (AMD EPYC).", "PBE+D3 relaxation (16 atoms, 50 k-points, 2 steps): 6 s on 4 vCPUs (AMD EPYC).", "PBE+D3 relaxation (16 atoms, 196 k-points, 2 steps): 8 s on 16 vCPUs (AMD EPYC).", "PBE+D3 single point with band energies, 2 runs (16 atoms, 50 k-points): 6 s (bands at 8 k-points) and 9 s (bands at 67 k-points) on 4 vCPUs.", "s-dftd3, D3 dispersion energies at several volumes (16 atoms): 1 s on 4 vCPUs (Intel Xeon).", "Together these used 9.1 vCPU-minutes."]}}